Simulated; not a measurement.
{"formula": "Y2Si", "space_group": "Pnma", "property": "electric field gradients and quadrupole couplings", "method": {"name": "r²SCAN", "program": "dft", "known_error": "In our tests on 74 crystals, none a known magnet or with a U, 83 quadrupole couplings lay typically 10% from the measured ones, but small ones can be far off, and in four salts with nearly degenerate d orbitals Fe's Mössbauer splittings were mostly 1.6 to 3 times too large."}, "notes": ["The gradients are for atoms at rest. Vzz is the tensor's principal value of largest size. A site's number counts its element's sites in the structure's order.", "The gradients are those of the magnetic state, whose order, uneven filling of the orbitals or slight distortion can give a site a gradient or an asymmetry that the structure's symmetry forbids. Where it makes a site's atoms differ, the largest is given.", "The remaining notes are on the crystal's structure and ground state.", "r²SCAN can give a metal moments that are too large, or that the real one lacks, and can choose the wrong order."], "caution": "Some of these results are doubtful; see the notes after them.", "values": {"sites": {"Y1": {"Vzz_1e21_V_per_m2": -0.42, "asymmetry": 0.09}, "Y2": {"Vzz_1e21_V_per_m2": -3.11, "asymmetry": 0.16}, "Si": {"Vzz_1e21_V_per_m2": 1.72, "asymmetry": 0.74, "Vzz_axis": "at 71° to its shortest bond (to Y)"}}}, "structure": {"cell": {"a": 7.74, "b": 4.377, "c": 9.049}, "sites": [["Y", "4c", 0.0322, 0.25, 0.1651], ["Y", "4c", 0.1405, 0.25, 0.5636], ["Si", "4c", 0.2498, 0.25, 0.8706]], "relaxed_in": "r²SCAN", "starting_structure": "a calculated one from the Open Quantum Materials Database"}, "ground_state": {"method": "r²SCAN", "program": "dft", "energy_above_hull_meV_per_atom": 55, "magnetic_order": "ferromagnetic"}, "notes_on_the_results": {"notes": ["By Löwdin's projections, Si's p orbital along the axis of Vzz holds 1.10 electrons, and the two across it 1.13 each on average. These counts move charge from anions to cations, so they compare only between sites with like neighbours, and to about 0.03 electron. In our tests an imbalance of under 0.2 electron followed the gradient poorly.", "At Y1 and Y2, a coarser mesh of k-points may change the gradient by up to a quarter, or by 0.04 × 10²¹ V/m² where it is small."]}, "run_times": {"this_property": ["r²SCAN single point with electric field gradients, 2 runs (12 atoms, spin-polarised): 60 s (320 k-points) and 74 s (600 k-points) on 16 vCPUs (Intel Xeon).", "r²SCAN single point (12 atoms, 320 k-points, spin-polarised): 39 s on 16 vCPUs (AMD EPYC).", "Together these used 46 vCPU-minutes."]}}